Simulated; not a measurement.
{"formula": "Fe4ZnN", "space_group": "C2/c", "property": "plasma frequency and Fermi velocity", "method": {"name": "r²SCAN", "program": "The DFT code and BoltzTraP2 26.3.1", "known_error": "In our tests on 28 metals, its plasma frequencies missed the measured ones by 13% in the median and were mostly too high, most of all in the magnets Fe and FeSn, at 1.7 and 2.6 times the measured."}, "notes": ["BoltzTraP2 interpolated the bands from 440 irreducible k-points. The sums over the Fermi surface are at 300 K, without spin–orbit coupling. The plasma frequency is Drude's, unscreened. All electrons are taken to have one mean free path λ, which isn't calculated. Correlations that make electrons heavier are left out.", "These are the figures of the magnetic order that is given, and can change much with that order.", "The remaining notes are on the crystal's structure and ground state.", "r²SCAN can give a metal moments that are too large, or that the real one lacks, and can choose the wrong order."], "values": {"plasma_frequency_eV": 2.74, "rms_fermi_velocity_1e5_m_per_s": 2.39, "resistivity_times_mean_free_path_1e-16_ohm_m2": 18.0, "lowest_plasma_frequency_eV": 2.19, "highest_plasma_frequency_eV": 3.0, "resistivity_times_mean_free_path_along_best_axis_1e-16_ohm_m2": 15.8, "resistivity_times_mean_free_path_along_worst_axis_1e-16_ohm_m2": 24.5, "spin_polarisation_of_current_percent": 16}, "structure": {"cell": {"a": 11.594, "b": 4.741, "c": 5.13, "beta": 108.27}, "sites": [["Fe", "8f", 0.0919, 0.0864, 0.9574], ["Fe", "8f", 0.2032, 0.4061, 0.6376], ["Zn", "4e", 0, 0.4093, 0.25], ["N", "4c", 0.25, 0.25, 0]], "relaxed_in": "r²SCAN", "starting_structure": "a calculated one from the Alexandria database"}, "ground_state": {"method": "r²SCAN", "program": "dft", "energy_above_hull_meV_per_atom": 80, "magnetic_order": "ferromagnetic"}, "notes_on_the_results": {"notes": ["The plasma frequency is 3.00 eV at 2° from the normal to the ab plane, 2.97 along b and 2.19 at 2° from a, with a root mean square of 2.74.", "The resistivity times λ is 15.8 × 10⁻¹⁶ Ω m² at 8° from the normal to the ab plane, 15.9 along b and 24.5 at 8° from a, with a harmonic mean of 18.0.", "The mean plasma frequency is 2.09 eV for the majority spin and 1.78 eV for the minority spin, which add in squares. In these sums the two spins have 0.17 and 0.39 states per eV and atom, with root-mean-square velocities of 3.30 and 1.85 × 10⁵ m/s. With one relaxation time, the current's spin polarisation is 16%, in favour of the majority spin."]}, "run_times": {"this_property": ["r²SCAN single point with band energies, 4 runs (12 atoms, 768 k-points, spin-polarised): from 33 s (bands at 152 k-points) to 53 s (bands at 320 k-points) on 16 vCPUs (AMD EPYC), summing to 2.8 min.", "BoltzTraP2, band interpolation and Boltzmann transport, 2 runs (12 atoms): 4 s (14 bands, 152 irreducible k-points) and 5 s (15 bands, 440 irreducible k-points) on 4 vCPUs (AMD EPYC).", "Together these used 45 vCPU-minutes."]}}